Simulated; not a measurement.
{"series": "HfO2 with 2n Gd on cation sites, n Ce on cation sites and n anion vacancies, in a cell of 32 formula units, stress-free", "what_changes": "the number n", "about": "These values are gathered from the members' own records, and the series may have further members that aren't given here. A pair of members is compared in the methods that have both. The methods disagree on it if two put it in opposite orders, each by more than any stated margin, and it's otherwise too close to tell if one is within that margin. Signs are counted likewise. A percentage is null where the mean size is within the margin. Agreement between methods doesn't show that they're right.", "quantities": [{"quantity": "the monoclinic (P2₁/c) phase's energy over the polar phase's, in meV per formula unit", "methods_and_checks": ["DFT, from structures that the learned potential PET-MAD proposed. Each semilocal functional has its own relaxations, and any other method is a single point on those of r²SCAN+rVV10. The nearest checks against measurements follow, for r²SCAN+rVV10. The tetragonal phase's energy over the monoclinic's at 0 K, against the heats of that change in hot HfO2 and ZrO2: 28% too high on 2 values (mark 30%); the change is 98% off. This missed our marks. Whether the dopants with which one lab found a high remanent polarisation (Y, La, Sr, Ba, Nd, Sm and Er) favour polar over monoclinic HfO2, at 6.25%, more than those with a low one (Al, Ga, In, Mg, Co and Ni): 42 of 42 pairs go the right way. This met our marks. The order within either group wasn't tested. Which way HfO2's phases move with more Y, Sr, Ba, Mg or Ce, against experiment: 5 of 6 go the right way. This met our marks. The wrong one is Mg's."], "members": [{"member": "n = 0 (Hf32O64)", "r²SCAN+rVV10": -44.2, "r²SCAN": -61.7, "PBEsol": -60.8, "LDA": -49.6, "HSE06": -69.3, "RPA@r²SCAN": -45.1}, {"member": "n = 1 (Hf29Gd2CeO63)", "r²SCAN+rVV10": -21.0, "r²SCAN": -36.5, "PBEsol": -35.7, "LDA": -24.3, "HSE06": -44.3}, {"member": "n = 2 (Hf26Gd4Ce2O62)", "note": "The polar phase isn't kept in PBEsol and LDA. Its own record lists a doubt. The cell that is listed as the polar phase is strongly distorted, and lies 41% of the way to the tetragonal phase.", "r²SCAN": -5.2, "HSE06": -17.2}]}, {"quantity": "the tetragonal (P4₂/nmc) phase's energy over the polar phase's, in meV per formula unit", "methods_and_checks": ["DFT, from structures that the learned potential PET-MAD proposed. Each semilocal functional has its own relaxations, and any other method is a single point on those of r²SCAN+rVV10. The nearest checks against measurements follow, for r²SCAN+rVV10. The tetragonal phase's energy over the monoclinic's at 0 K, against the heats of that change in hot HfO2 and ZrO2: 28% too high on 2 values (mark 30%); the change is 98% off. This missed our marks. Whether the dopants with which one lab found a high remanent polarisation (Y, La, Sr, Ba, Nd, Sm and Er) favour polar over monoclinic HfO2, at 6.25%, more than those with a low one (Al, Ga, In, Mg, Co and Ni): 42 of 42 pairs go the right way. This met our marks. The order within either group wasn't tested. Which way HfO2's phases move with more Y, Sr, Ba, Mg or Ce, against experiment: 5 of 6 go the right way. This met our marks. The wrong one is Mg's."], "members": [{"member": "n = 0 (Hf32O64)", "r²SCAN+rVV10": 81.3, "r²SCAN": 82.7, "PBEsol": 75.3, "LDA": 68.3, "HSE06": 77.2, "RPA@r²SCAN": 74.4}, {"member": "n = 1 (Hf29Gd2CeO63)", "note": "Its own record lists a doubt. Of the Hf and Zr that could have eight bonds in the tetragonal cell, fewer keep them in r²SCAN (43%) than in r²SCAN+rVV10 (71%). So that cell has distorted there, and part of the difference between the functionals is one of structure.", "r²SCAN+rVV10": 32.5, "PBEsol": 27.6, "LDA": 18.7, "HSE06": 29.2}, {"member": "n = 2 (Hf26Gd4Ce2O62)", "note": "The polar phase isn't kept in PBEsol and LDA. Its own record lists a doubt. The cell that is listed as the polar phase is strongly distorted, and lies 41% of the way to the tetragonal phase. The cell that is listed as tetragonal is so only on average. It has distorted with the cell's own period, and only 36% of the Hf and Zr that could have eight bonds keep them. An undistorted tetragonal phase would lie higher.", "r²SCAN": -11.2, "HSE06": -9.9}]}, {"quantity": "the polar phase's gap, in eV", "methods_and_checks": ["DFT, from structures that the learned potential PET-MAD proposed. Each semilocal functional has its own relaxations, and any other method is a single point on those of r²SCAN+rVV10. The gap counts a defect's level. The nearest checks against measurements follow. The HSE06 gap, against a film of Hf0.5Zr0.5O2: 6% too high on 1 value (mark 10%). This met our marks."], "members": [{"member": "n = 0 (Hf32O64)", "r²SCAN+rVV10": 4.98, "r²SCAN": 4.98, "PBEsol": 4.38, "LDA": 4.37, "HSE06": 6.14, "G₀W₀@r²SCAN": 6.47}, {"member": "n = 1 (Hf29Gd2CeO63)", "r²SCAN+rVV10": 2.02, "r²SCAN": 1.99, "PBEsol": 1.78, "LDA": 1.81, "HSE06": 3.56}, {"member": "n = 2 (Hf26Gd4Ce2O62)", "note": "The polar phase isn't kept in PBEsol and LDA. Its own record lists a doubt. The cell that is listed as the polar phase is strongly distorted, and lies 41% of the way to the tetragonal phase.", "r²SCAN+rVV10": 2.07, "r²SCAN": 2.05, "HSE06": 3.52}], "agreement": {"margin": 0.03, "all methods": {"on_each_member's_sign": {"agree": 3, "disagree": 0}, "on_each_pair's_order": {"agree": 2, "disagree": 1}}, "r²SCAN against r²SCAN+rVV10": {"on_each_member's_sign": {"agree": 3, "disagree": 0}, "on_each_pair's_order": {"agree": 3, "disagree": 0}, "mean_difference": -0.0167, "mean_absolute_difference_as_percent_of_the_mean_size": 0.6, "mean_absolute_difference_in_changes_between_members_as_percent_of_their_mean_size": 1.0}, "HSE06 against r²SCAN+rVV10": {"on_each_member's_sign": {"agree": 3, "disagree": 0}, "on_each_pair's_order": {"agree": 2, "disagree": 1}, "mean_difference": 1.38, "mean_absolute_difference_as_percent_of_the_mean_size": 45.8, "mean_absolute_difference_in_changes_between_members_as_percent_of_their_mean_size": 12.8}, "PBEsol against r²SCAN+rVV10": {"on_each_member's_sign": {"agree": 2, "disagree": 0}, "on_each_pair's_order": {"agree": 1, "disagree": 0}, "mean_difference": -0.42, "mean_absolute_difference_as_percent_of_the_mean_size": 12.0, "mean_absolute_difference_in_changes_between_members_as_percent_of_their_mean_size": 12.2}, "LDA against r²SCAN+rVV10": {"on_each_member's_sign": {"agree": 2, "disagree": 0}, "on_each_pair's_order": {"agree": 1, "disagree": 0}, "mean_difference": -0.41, "mean_absolute_difference_as_percent_of_the_mean_size": 11.7, "mean_absolute_difference_in_changes_between_members_as_percent_of_their_mean_size": 13.5}}}, {"quantity": "the barrier to uniform reversal by the tetragonal structure, in meV per formula unit", "methods_and_checks": ["DFT, from structures that the learned potential PET-MAD proposed. Each semilocal functional has its own relaxations, and any other method is a single point on those of r²SCAN+rVV10. A barrier is its top over the starting state, so it leaves out the larger climb from any lower structure on the way. Barriers have no measured values. The nearest checks against measurements follow, for r²SCAN+rVV10. The steepest slope of a uniform reversal's energy against its polarisation, on the route where it's least, against the coercive fields along c of (111) HfO2 films with Ce, Y or Zr: 7.7 times as large on 5 values (mark 50%). This missed our marks. Films switch by nuclei and moving walls."], "members": [{"member": "n = 0 (Hf32O64)", "r²SCAN+rVV10": 85.6, "r²SCAN": 84.6, "PBEsol": 79.8, "LDA": 78.9, "HSE06": 80.2, "RPA@r²SCAN": 83.9}, {"member": "n = 1 (Hf29Gd2CeO63)", "r²SCAN+rVV10": 66.0, "r²SCAN": 66.3, "PBEsol": 59.8, "LDA": 56.7, "HSE06": 59.5}, {"member": "n = 2 (Hf26Gd4Ce2O62)", "note": "No value, as the reversed state relaxed to a structure nearer to the tetragonal phase."}], "agreement": {"margin": 2.0, "all methods": {"on_each_member's_sign": {"agree": 2, "disagree": 0}, "on_each_pair's_order": {"agree": 1, "disagree": 0}}, "r²SCAN against r²SCAN+rVV10": {"on_each_member's_sign": {"agree": 2, "disagree": 0}, "on_each_pair's_order": {"agree": 1, "disagree": 0}, "mean_difference": -0.35, "mean_absolute_difference_as_percent_of_the_mean_size": 0.9, "mean_absolute_difference_in_changes_between_members_as_percent_of_their_mean_size": 6.6}, "PBEsol against r²SCAN+rVV10": {"on_each_member's_sign": {"agree": 2, "disagree": 0}, "on_each_pair's_order": {"agree": 1, "disagree": 0}, "mean_difference": -6.0, "mean_absolute_difference_as_percent_of_the_mean_size": 7.9, "mean_absolute_difference_in_changes_between_members_as_percent_of_their_mean_size": 2.0}, "LDA against r²SCAN+rVV10": {"on_each_member's_sign": {"agree": 2, "disagree": 0}, "on_each_pair's_order": {"agree": 1, "disagree": 0}, "mean_difference": -8.0, "mean_absolute_difference_as_percent_of_the_mean_size": 10.6, "mean_absolute_difference_in_changes_between_members_as_percent_of_their_mean_size": 13.3}, "HSE06 against r²SCAN+rVV10": {"on_each_member's_sign": {"agree": 2, "disagree": 0}, "on_each_pair's_order": {"agree": 1, "disagree": 0}, "mean_difference": -5.95, "mean_absolute_difference_as_percent_of_the_mean_size": 7.8, "mean_absolute_difference_in_changes_between_members_as_percent_of_their_mean_size": 5.6}}}, {"quantity": "the barrier to uniform reversal across the cation planes, in meV per formula unit", "methods_and_checks": ["DFT, from structures that the learned potential PET-MAD proposed. Each semilocal functional has its own relaxations, and any other method is a single point on those of r²SCAN+rVV10. A barrier is its top over the starting state, so it leaves out the larger climb from any lower structure on the way. Barriers have no measured values. The nearest checks against measurements follow, for r²SCAN+rVV10. The steepest slope of a uniform reversal's energy against its polarisation, on the route where it's least, against the coercive fields along c of (111) HfO2 films with Ce, Y or Zr: 7.7 times as large on 5 values (mark 50%). This missed our marks. Films switch by nuclei and moving walls."], "members": [{"member": "n = 0 (Hf32O64)", "r²SCAN+rVV10": 167.7, "r²SCAN": 182.0, "PBEsol": 170.5, "LDA": 166.2, "HSE06": 200.1, "RPA@r²SCAN": 180.2}, {"member": "n = 1 (Hf29Gd2CeO63)", "r²SCAN+rVV10": 156.8, "r²SCAN": 166.7, "PBEsol": 158.1, "LDA": 157.7, "HSE06": 182.8}, {"member": "n = 2 (Hf26Gd4Ce2O62)", "note": "No value, as the reversed state distorted past our own limits for counting it as that phase, or changed its variant."}], "agreement": {"margin": 2.0, "all methods": {"on_each_member's_sign": {"agree": 2, "disagree": 0}, "on_each_pair's_order": {"agree": 1, "disagree": 0}}, "r²SCAN against r²SCAN+rVV10": {"on_each_member's_sign": {"agree": 2, "disagree": 0}, "on_each_pair's_order": {"agree": 1, "disagree": 0}, "mean_difference": 12.1, "mean_absolute_difference_as_percent_of_the_mean_size": 7.5, "mean_absolute_difference_in_changes_between_members_as_percent_of_their_mean_size": 40.4}, "PBEsol against r²SCAN+rVV10": {"on_each_member's_sign": {"agree": 2, "disagree": 0}, "on_each_pair's_order": {"agree": 1, "disagree": 0}, "mean_difference": 2.05, "mean_absolute_difference_as_percent_of_the_mean_size": 1.3, "mean_absolute_difference_in_changes_between_members_as_percent_of_their_mean_size": 13.8}, "LDA against r²SCAN+rVV10": {"on_each_member's_sign": {"agree": 2, "disagree": 0}, "on_each_pair's_order": {"agree": 1, "disagree": 0}, "mean_difference": -0.3, "mean_absolute_difference_as_percent_of_the_mean_size": 0.7, "mean_absolute_difference_in_changes_between_members_as_percent_of_their_mean_size": 22.0}, "HSE06 against r²SCAN+rVV10": {"on_each_member's_sign": {"agree": 2, "disagree": 0}, "on_each_pair's_order": {"agree": 1, "disagree": 0}, "mean_difference": 29.2, "mean_absolute_difference_as_percent_of_the_mean_size": 18.0, "mean_absolute_difference_in_changes_between_members_as_percent_of_their_mean_size": 58.7}}}, {"quantity": "the barrier on the lowest free path found, in meV per formula unit", "methods_and_checks": ["DFT, from structures that the learned potential PET-MAD proposed. Each semilocal functional has its own relaxations, and any other method is a single point on those of r²SCAN+rVV10. A barrier is its top over the starting state, so it leaves out the larger climb from any lower structure on the way. On a free path the rows of atoms needn't reverse in step, so its barrier depends on the cell's size. The main method is r²SCAN+rVV10. The other methods have only the saddle that is highest in the main one. Barriers have no measured values. The nearest checks against measurements follow, for r²SCAN+rVV10. The steepest slope of a uniform reversal's energy against its polarisation, on the route where it's least, against the coercive fields along c of (111) HfO2 films with Ce, Y or Zr: 7.7 times as large on 5 values (mark 50%). This missed our marks. Films switch by nuclei and moving walls."], "members": [{"member": "n = 0 (Hf32O64)", "r²SCAN+rVV10": 60.9, "r²SCAN": 65.4, "PBEsol": 60.0, "LDA": 59.7}, {"member": "n = 1 (Hf29Gd2CeO63)", "r²SCAN": 53.6, "PBEsol": 49.1, "LDA": 47.1, "HSE06": 48.2}, {"member": "n = 2 (Hf26Gd4Ce2O62)", "note": "No value, for a reason that its own record gives."}]}, {"quantity": "the polarisation that reverses by the tetragonal structure, in μC/cm²", "methods_and_checks": ["DFT, from structures that the learned potential PET-MAD proposed. Each semilocal functional has its own relaxations, and any other method is a single point on those of r²SCAN+rVV10. The nearest checks against measurements follow, for r²SCAN+rVV10. The polarisation by the tetragonal route, against spontaneous ones inferred from Y-doped HfO2 films: 12% off on 3 values (mark 20%). This met our marks. That polarisation, against √3 times the remanent one of (111) HfO2 films with Ce, Y or Zr: 2.1 times as large on 5 values (mark 20%); the changes are 46% off; 2 of 2 go the right way. This missed our marks. A remanent value counts only the part of a film that is polar and switches."], "members": [{"member": "n = 0 (Hf32O64)", "r²SCAN+rVV10": 53.9, "r²SCAN": 52.2, "LDA": 56.9}, {"member": "n = 1 (Hf29Gd2CeO63)", "r²SCAN+rVV10": 47.1, "r²SCAN": 45.4, "PBEsol": 47.3, "LDA": 49.3}, {"member": "n = 2 (Hf26Gd4Ce2O62)", "note": "No value, as the reversed state relaxed to a structure nearer to the tetragonal phase."}]}, {"quantity": "the polarisation that reverses across the cation planes, in μC/cm²", "methods_and_checks": ["DFT, from structures that the learned potential PET-MAD proposed. Each semilocal functional has its own relaxations, and any other method is a single point on those of r²SCAN+rVV10. The nearest checks against measurements follow, for r²SCAN+rVV10. The polarisation by the tetragonal route, against spontaneous ones inferred from Y-doped HfO2 films: 12% off on 3 values (mark 20%). This met our marks. That polarisation, against √3 times the remanent one of (111) HfO2 films with Ce, Y or Zr: 2.1 times as large on 5 values (mark 20%); the changes are 46% off; 2 of 2 go the right way. This missed our marks. A remanent value counts only the part of a film that is polar and switches."], "members": [{"member": "n = 0 (Hf32O64)", "r²SCAN+rVV10": 68.2, "r²SCAN": 69.3, "PBEsol": 67.7, "LDA": 67.4}, {"member": "n = 1 (Hf29Gd2CeO63)", "r²SCAN+rVV10": 68.4, "r²SCAN": 69.6, "PBEsol": 68.5, "LDA": 68.4}, {"member": "n = 2 (Hf26Gd4Ce2O62)", "note": "No value, as the reversed state distorted past our own limits for counting it as that phase, or changed its variant."}], "agreement": {"margin": 0.3, "all methods": {"on_each_member's_sign": {"agree": 2, "disagree": 0}, "on_each_pair's_order": {"agree": 0, "disagree": 0, "too_close_to_tell": 1}}, "r²SCAN against r²SCAN+rVV10": {"on_each_member's_sign": {"agree": 2, "disagree": 0}, "on_each_pair's_order": {"agree": 0, "disagree": 0, "too_close_to_tell": 1}, "mean_difference": 1.15, "mean_absolute_difference_as_percent_of_the_mean_size": 1.7, "mean_absolute_difference_in_changes_between_members_as_percent_of_their_mean_size": null}, "PBEsol against r²SCAN+rVV10": {"on_each_member's_sign": {"agree": 2, "disagree": 0}, "on_each_pair's_order": {"agree": 0, "disagree": 0, "too_close_to_tell": 1}, "mean_difference": -0.2, "mean_absolute_difference_as_percent_of_the_mean_size": 0.4, "mean_absolute_difference_in_changes_between_members_as_percent_of_their_mean_size": null}, "LDA against r²SCAN+rVV10": {"on_each_member's_sign": {"agree": 2, "disagree": 0}, "on_each_pair's_order": {"agree": 0, "disagree": 0, "too_close_to_tell": 1}, "mean_difference": -0.4, "mean_absolute_difference_as_percent_of_the_mean_size": 0.6, "mean_absolute_difference_in_changes_between_members_as_percent_of_their_mean_size": null}}}]}